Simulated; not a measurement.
{"formula": "SrZn2Cl6", "space_group": "C2/c", "property": "Bader charges", "method": {"name": "r²SCAN+rVV10, with Bader's analysis of the density", "program": "our DFT code", "known_error": "In our tests on over 100 crystals, our DFT code's and VASP's mean charges of an element differed by 0.01 e in the median, and by about 0.3 e at most, in perchlorates, where our DFT code's match a calculation with all the electrons."}, "notes": ["Sites are numbered by element in the order of the structure's list, and are given only where an element's atoms differ by 0.05 e or more.", "A Bader charge is not an oxidation state: in a salt it's usually smaller, and in an alloy it also counts how the atoms share the space.", "Our own script averages the atoms' charges, and gives any maximum of the density on a bond between two like atoms of a non-metal or metalloid to those atoms.", "The remaining notes are on the crystal's structure and ground state.", "The gap of a halide in r²SCAN+rVV10 is typically 25 to 35% too narrow, by our tests."], "caution": "The crystal's structure or ground state is in some doubt; see the notes after the results.", "structure": {"cell": {"a": 13.235, "b": 10.914, "c": 6.802, "beta": 109.98}, "sites": [["Sr", "4e", 0, 0.1617, 0.25], ["Zn", "8f", 0.1968, 0.4293, 0.2148], ["Cl", "8f", 0.1232, 0.0533, 0.6544], ["Cl", "8f", 0.1208, 0.2715, 0.0167], ["Cl", "8f", 0.1398, 0.4001, 0.4998]], "relaxed_in": "r²SCAN+rVV10", "starting_structure": "a calculated one from the Alexandria database"}, "values": {"mean_charges_e": {"Sr": 1.65, "Zn": 1.18, "Cl": -0.67}, "charges_of_unlike_sites_e": {"Cl1": -0.7, "Cl2": -0.67, "Cl3": -0.64}, "mean_basin_volumes_Å3": {"Sr": 18.8, "Zn": 12.6, "Cl": 31.0}}, "ground_state": {"method": "r²SCAN+rVV10", "program": "our DFT code", "energy_above_hull_meV_per_atom": 49, "magnetic_order": "none"}, "notes_on_the_results": {"notes": ["The remaining notes are on the crystal's structure and ground state.", "The crystal's relaxation moved far from the starting structure."]}, "run_times": {"this_property": ["Our DFT code, r²SCAN+rVV10 single point with Bader charges (18 atoms, 96 k-points): 14 s on 16 vCPUs (Intel Xeon)."]}}